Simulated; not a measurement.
{"property": "binding energies and charge levels of a defect pair", "host": "zinc-blende GaSb", "formula": "GaSb", "space_group": "F-43m", "defect": "Ga on a site of Sb next to a vacancy of Sb", "symbol": "Ga_Sb–v_Sb", "method": "The defects' values and the gaps are calculated by DFT, and not measured. The main ones are the hybrid HSE06's, with r²SCAN's beside them where those were obtained. The program is the DFT code, a plane-wave PAW code, at 420 eV, with one mean-value k-point in each supercell. In every functional the cell is held at r²SCAN's lattice, and the host's sites and the distances between them are r²SCAN's. At each charge r²SCAN relaxed many starts in the small cell (sites, bonds made or broken, spins and random moves), and the best of those in the main cell. HSE06 then relaxed the best few at the charges that might be stable, with further starts where a carrier might settle on one atom. In the main cell the lowest states' energies add r²SCAN's change from that k-point to a 2×2×2 mesh. Charged cells have Kumagai and Oba's correction (Phys. Rev. B 89, 195205), by our own code, with the static permittivity. Band edges are the perfect crystal's in the same functional, a hybrid's from a coarse mesh plus r²SCAN's change to a fine one, and they aren't shifted to the measured gap. As a check of the size, r²SCAN's lowest structures were relaxed again in the large cell. There is no spin–orbit coupling, dispersion term or vibrational energy. Each run's spin is collinear and fixed. Open shells with no net spin were tried only on dangling bonds in a covalent crystal, or where some moments had turned over by themselves. Holes on separate anions were mostly tried only with parallel spins, so their net spin is undecided.", "known_error": "Against 60 measured levels of pairs, most of them in Si and none a deep one in an oxide, this method's HSE06 missed by 0.09 eV on average and by at most 0.42, so close levels or spins may be in the wrong order, and 14 of the 60 came out metastable or at or beyond a band's edge. Against 18 measured binding energies HSE06 missed by 0.21 eV on average and by at most 0.74, nearly always binding too strongly. Other functionals' values weren't checked against measurements. Levels in wide-gap oxides and nitrides are probably less sure, since they move with the share of exact exchange. The large cell moved about 95% of r²SCAN's levels and bindings by 0.09 eV or less, though it tends to move a layered host's further. Searching 61 defects again, with three times the random moves, found a lower state in HSE06 for 5 of them, by 0.2 to 0.5 eV, and at 7 of 183 stable charges.", "definitions": "The two parts are nearest neighbours of their kinds of site, and an interstitial lies beside its partner or on an atom beside it. A binding energy is the separate parts' energy less the pair's, so it's positive where they attract. At a fixed charge the parts share it in the cheapest way that their counted states allow, which may leave a hole (h⁺) or an electron (e⁻) to the crystal. At a given Fermi level each has its own stable charge, and electrons come and go at that level. A neutral defect is the lowest of its neutral state and its charged ones with their carriers given to the crystal, at the band's edge or self-trapped. Each charge has the lowest sites, shape and spin that were found for it, so a level may join states on unlike sites. Levels are thermodynamic. Stable charges, structures and unlabelled values are HSE06's. A level at or just beyond an edge is of a localised state, and may lie inside the real gap, above all where HSE06's is too narrow. Another functional's values are for the same charges, from its own valence band, and may lie outside its own gap. They're left out where no such state was obtained in it, or its lowest isn't counted. A state isn't counted if a carrier has over 30% of its weight spread on the far half of the atoms, so shallow, hydrogen-like levels are missing, and such a donor or acceptor shows as charged across the gap. Nor is one in which the host breaks down at an extreme charge, by joining its anions with more holes than the parts bring or by further atoms leaving their sites, though most that have a milder charge's shape do count, as do most pairs with v_O at +2. Such states weren't searched in full. A state's energy is its cell's less the perfect cell's, with its electrons exchanged at the valence band's top and no reservoir for its atoms. Its nearest atoms are in Å from its middle. An atom's moment is the spin in its share of the cell, which can be a neighbour's dangling bond's. A small v is a vacancy.", "notes_with_values_in_HSE06_unless_they_name_another_method": ["Some of these results are doubtful; see the notes after them."], "band_gap_eV": {"HSE06": 0.76, "r2SCAN": 0.41}, "binding_energies": {"at_fixed_charge": [{"reaction": "Ga_Sb(-1) + v_Sb(+1) → Ga_Sb–v_Sb(0)", "binding_eV": {"HSE06": 0.51}}, {"reaction": "Ga_Sb(-2) + v_Sb(+1) → Ga_Sb–v_Sb(-1)", "binding_eV": {"HSE06": 0.67, "r2SCAN": 0.63, "r2SCAN_in_the_large_cell": 0.65}}, {"reaction": "Ga_Sb(-2) + v_Sb(-1) → Ga_Sb–v_Sb(-3)", "binding_eV": {"HSE06": 0.11, "r2SCAN": 0.1, "r2SCAN_in_the_large_cell": 0.11}}], "by_fermi_level_in_HSE06": [{"fermi_level": "the valence band's top", "reaction": "Ga_Sb(0) + v_Sb(+1) + e⁻ → Ga_Sb–v_Sb(0)", "binding_eV": {"HSE06": 0.42}}, {"fermi_level": "mid-gap", "reaction": "Ga_Sb(-2) + v_Sb(+1) → Ga_Sb–v_Sb(-1)", "binding_eV": {"HSE06": 0.67}}, {"fermi_level": "the conduction band's bottom", "reaction": "Ga_Sb(-2) + v_Sb(-1) → Ga_Sb–v_Sb(-3)", "doubt": "Undecided, since in HSE06 it would move by -1.1 eV with the rearranged states that aren't counted.", "binding_eV": {"HSE06": 0.11}}], "between_neutral_defects_in_HSE06": {"binding_eV": {"HSE06": 0.93}, "with_their_carriers_in_the_crystal": []}}, "stable_charges_in_HSE06": [0, -1, -3], "charge_transition_levels": [{"transition": "(0/-1)", "above_valence_band_eV": {"HSE06": 0.07}, "below_conduction_band_in_HSE06_eV": 0.68}, {"transition": "(-1/-3)", "above_valence_band_eV": {"HSE06": 0.68, "r2SCAN": 0.45, "r2SCAN_in_the_large_cell": 0.44}, "below_conduction_band_in_HSE06_eV": 0.08}], "levels_of_metastable_charges_between": [{"transition": "(-2/-3)", "above_valence_band_eV": {"HSE06": 0.55, "r2SCAN": 0.33}, "below_conduction_band_in_HSE06_eV": 0.21}], "parts_alone": {"Ga_Sb": {"stable_charges_in_HSE06": [0, -1, -2], "charge_transition_levels": [{"transition": "(0/-1)", "above_valence_band_eV": {"HSE06": 0.09}, "below_conduction_band_in_HSE06_eV": 0.67}, {"transition": "(-1/-2)", "above_valence_band_eV": {"HSE06": 0.23}, "below_conduction_band_in_HSE06_eV": 0.53}]}, "v_Sb": {"stable_charges_in_HSE06": [1, -1], "charge_transition_levels": [{"transition": "(+1/-1)", "above_valence_band_eV": {"HSE06": 0.4, "r2SCAN": 0.19, "r2SCAN_in_the_large_cell": 0.18}, "below_conduction_band_in_HSE06_eV": 0.36}], "levels_of_metastable_charges_between": [{"transition": "(+1/0)", "above_valence_band_eV": {"HSE06": 0.51, "r2SCAN": 0.27, "r2SCAN_in_the_large_cell": 0.27}, "below_conduction_band_in_HSE06_eV": 0.25}, {"transition": "(0/-1)", "above_valence_band_eV": {"HSE06": 0.29, "r2SCAN": 0.12, "r2SCAN_in_the_large_cell": 0.09}, "below_conduction_band_in_HSE06_eV": 0.46}], "levels_at_or_just_beyond_an_edge_in_HSE06": [{"transition": "(+3/+1)", "above_valence_band_eV": {"HSE06": -0.08, "r2SCAN": -0.31, "r2SCAN_in_the_large_cell": -0.31}, "below_conduction_band_in_HSE06_eV": 0.84}, {"transition": "(-1/-2)", "above_valence_band_eV": {"HSE06": 0.83, "r2SCAN": 0.61, "r2SCAN_in_the_large_cell": 0.59}, "below_conduction_band_in_HSE06_eV": -0.07}]}}, "states": [{"method": "HSE06, with r²SCAN's change to the finer mesh in its energy", "charge": 1, "stable_for_fermi_levels_eV": null, "net_spin_μB": 0, "structure": "One Ga lies on a 4-fold site of Sb, with 4 Ga at 2.42 to 2.55 Å. A 4-fold site of Sb is empty, 4.39 Å from the Ga.", "energy_eV": {"HSE06": 9198.547}, "of_which_Kumagai_Oba_correction_eV": -0.066}, {"method": "HSE06", "charge": 0, "stable_for_fermi_levels_eV": [0.0, 0.07], "net_spin_μB": 1, "structure": "One Ga lies on a 4-fold site of Sb, with 4 Ga at 2.43 to 2.48 Å. A 4-fold site of Sb is empty, 4.39 Å from the Ga. Its largest moments, in μB, are 0.10 on Ga.", "energy_eV": {"HSE06": 9198.347}, "of_which_Kumagai_Oba_correction_eV": 0, "nearest_atoms": ["Ga -0.04 -1.55 1.55", "Ga 1.08 2.57 -3.01", "Ga -1.05 0.45 -3.02", "Ga 1.66 -0.35 0.31", "Ga -1.42 -0.10 2.98", "Ga 1.49 -2.93 2.91", "Ga -1.45 -2.92 0.03", "Ga -1.78 3.34 0.27"]}, {"method": "HSE06, with r²SCAN's change to the finer mesh in its energy", "charge": -1, "stable_for_fermi_levels_eV": [0.07, 0.68], "net_spin_μB": 0, "structure": "One Ga lies on a 4-fold site of Sb, with 4 Ga at 2.42 to 2.48 Å. A 4-fold site of Sb is empty, 4.38 Å from the Ga.", "energy_eV": {"HSE06": 9198.42}, "of_which_Kumagai_Oba_correction_eV": 0.16, "nearest_atoms": ["Ga 1.55 -0.06 -1.55", "Ga -2.55 1.07 3.03", "Ga -0.43 -1.04 3.02", "Ga 2.92 -1.37 -0.05", "Ga 0.34 1.65 -0.32", "Ga 0.09 -1.35 -2.99", "Ga 2.91 1.52 -2.90", "Ga -3.35 -1.78 -0.29"]}, {"method": "HSE06, with r²SCAN's change to the finer mesh in its energy", "charge": -2, "stable_for_fermi_levels_eV": null, "net_spin_μB": 1, "structure": "One Ga lies on a 4-fold site of Sb, with 4 Ga at 2.43 to 2.48 Å. A 4-fold site of Sb is empty, 4.35 Å from the Ga. Its largest moments, in μB, are 0.23 on Ga and 0.12 on Ga.", "energy_eV": {"HSE06": 9199.228}, "of_which_Kumagai_Oba_correction_eV": 0.435}, {"method": "HSE06, with r²SCAN's change to the finer mesh in its energy", "charge": -3, "stable_for_fermi_levels_eV": [0.68, 0.76], "net_spin_μB": 0, "structure": "One Ga lies between the sites, with 2 Ga at 2.56 to 2.58 Å and 1 Sb at 2.89 Å. One Ga lies on a 4-fold site of Sb, with 4 Ga at 2.43 to 2.48 Å. A 4-fold site of Sb is empty, 1.12 Å from the Ga and 4.38 Å from the Ga. A 4-fold site of Ga is empty, 1.99 Å from the Ga and 6.75 Å from the Ga. The two empty sites are 2.66 Å apart. Those two atoms are 5.48 Å apart.", "energy_eV": {"HSE06": 9199.778}, "of_which_Kumagai_Oba_correction_eV": 0.841, "nearest_atoms": ["Ga 0.98 0.97 0.47", "Ga -2.90 -2.90 0.43", "Sb 0.33 3.05 -2.51", "Sb 3.03 0.31 -2.51", "Sb 3.01 3.02 0.38", "Ga -4.28 -1.40 1.75", "Ga -1.69 -1.69 -1.29", "Ga -1.40 -4.28 1.74", "Ga -1.18 1.79 1.60", "Ga 1.79 -1.17 1.63", "Ga -4.26 -4.27 -1.13"], "next_state_found": {"method": "HSE06, with r²SCAN's change to the finer mesh in its energy", "higher_by_eV": {"HSE06": 0.11}, "net_spin_μB": 0, "structure": "One Ga lies between the sites, with 2 Ga at 2.59 to 2.60 Å and 1 Sb at 2.85 Å. One Ga lies on a 4-fold site of Sb, with 4 Ga at 2.43 to 2.48 Å. A 4-fold site of Sb is empty, 1.18 Å from the Ga and 4.39 Å from the Ga. A 4-fold site of Ga is empty, 1.82 Å from the Ga and 5.06 Å from the Ga. The two empty sites are 2.66 Å apart. Those two atoms are 5.03 Å apart."}}], "search": {"charges_tried": [-5, -4, -3, -2, -1, 0, 1, 2, 3], "r2SCAN_relaxations_in_the_small_cell": 440, "r2SCAN_relaxations_in_the_main_cell": 96, "HSE06_relaxations": 14}, "host_crystal": {"lattice": "relaxed in r²SCAN", "primitive_cell_Å": ["3.0663 -3.0663 0.0000", "-3.0662 0.0000 -3.0659", "3.0663 3.0663 0.0000"], "atoms_Å": ["Ga 3.0663 3.0663 0.0000", "Sb 1.5332 -1.5332 -1.5330"], "static_permittivity_in_r2SCAN_xx_yy_zz": [16.8, 16.8, 16.8], "supercells": {"small": {"atoms": 64, "nearest_image_Å": 12.3}, "main": {"atoms": 216, "nearest_image_Å": 18.4, "matrix": [[3, 6, 3], [3, 0, 3], [3, 0, -3]], "k_point": [0.23, -0.23, -0.25]}, "large": {"atoms": 384, "nearest_image_Å": 24.5}}}, "notes_on_the_results": {"notes_with_values_in_HSE06_unless_they_name_another_method": ["Ga_Sb–v_Sb(0) is at one k-point alone, with no change to the finer mesh.", "Ga_Sb–v_Sb(-3) is metastable: in r²SCAN the same atoms are 0.78 eV lower as another defect, which isn't counted and wasn't itself searched. There: One Ga lies 0.36 Å from a 4-fold site of Sb, with 3 Ga at 2.43 to 2.44 Å. One Ga lies 0.36 Å from a 4-fold site of Sb, with 3 Ga at 2.43 to 2.44 Å. A 4-fold site of Ga is empty, 3.02 Å from the Ga and 3.01 Å from the Ga. Those two atoms are 4.93 Å apart.", "Ga_Sb–v_Sb(-3) has more of the host's atoms off their sites than at +1, so its further carriers may be held by the rearranged host as much as by the defect.", "In r²SCAN, at some Fermi levels, the atoms of Ga_Sb–v_Sb are lower as another defect of charge -3, which isn't counted. There: One Ga lies 0.36 Å from a 4-fold site of Sb, with 3 Ga at 2.43 to 2.44 Å. One Ga lies 0.36 Å from a 4-fold site of Sb, with 3 Ga at 2.43 to 2.44 Å. A 4-fold site of Ga is empty, 3.02 Å from the Ga and 3.01 Å from the Ga. Those two atoms are 4.93 Å apart.", "Ga_Sb(0) has another spin within 0.1 eV, so its spin is undecided.", "Ga_Sb(0) is at one k-point alone, with no change to the finer mesh.", "Ga_Sb(-1) is at one k-point alone, with no change to the finer mesh.", "v_Sb(-1) is metastable: in r²SCAN the same atoms are 0.49 eV lower as another defect, which isn't counted and wasn't itself searched. There: One Ga lies 0.33 Å from a 4-fold site of Sb, with 3 Ga at 2.44 to 2.47 Å. A 4-fold site of Ga is empty, 2.99 Å from the Ga.", "v_Sb(-2) is metastable: in r²SCAN the same atoms are 0.91 eV lower as another defect, which isn't counted and wasn't itself searched. There: One Ga lies 0.34 Å from a 4-fold site of Sb, with 3 Ga at 2.44 to 2.45 Å. A 4-fold site of Ga is empty, 3.00 Å from the Ga. Its largest moments, in μB, are 0.11 on Sb and 0.10 on Sb.", "In HSE06, for Fermi levels from 0.31 to 0.76 eV, the atoms of v_Sb are lowest at the charge -3, by up to 1.06 eV, with an atom on or near another's site. That is taken as another defect and isn't counted, so the charges that are given as stable there are only metastable. There: One Ga lies 0.33 Å from a 4-fold site of Sb, with 3 Ga at 2.45 Å. A 4-fold site of Ga is empty, 2.98 Å from the Ga."]}, "run_times": ["search of many r²SCAN relaxations, four at a time, in the small cell, 14 runs (63 to 64 atoms): 1,314 to 3,557 s each on 16 vCPUs (AMD EPYC, Intel Xeon).", "r²SCAN relaxation, in the main cell, 98 runs: 6 to 39 s each on one H100.", "HSE06 band edges, in the primitive cell (2 atoms): 10 s on 32 vCPUs (AMD EPYC).", "r²SCAN band edges, in the primitive cell, 2 runs (2 atoms): 6 to 26 s each on 32 vCPUs (AMD EPYC).", "HSE06 relaxation, in the main cell, 15 runs: 19 to 74 s each on one H100.", "r²SCAN single point, in the main cell on 2×2×2 k-points, 24 runs: 12 to 24 s each on one H100.", "r²SCAN single point, in the main cell, 9 runs: 5 to 9 s each on one H100.", "r²SCAN relaxation, in the large cell, 5 runs: 14 to 37 s each on one H100."]}